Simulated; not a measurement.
{"material": "SnSSe (S–Sn–Se from the bottom) on SnSe₂, parallel", "series": ["One layer on SnSe₂, parallel, on a common lattice: the upper layer changes", "SnSSe (S–Sn–Se from the bottom) on one layer, parallel, on a common lattice: the lower layer changes"], "method": "Plane-wave PAW DFT in VASP, with static nuclei and a dipole correction, for a free-standing stack. It's relaxed in r²SCAN+rVV10 at 380 eV and 12×12 k-points, and again in each of rev-vdW-DF2, optB86b-vdW and LDA, on that method's own lattice. The layers are strained to one lattice, at which their tensions cancel, so there is no moiré. HSE06-D3(BJ) gives single points on the r²SCAN+rVV10 structures, at 350 eV and 9×9 k-points. Levels are generalised Kohn–Sham ones, on the mesh and the lines of symmetry, or for HSE06 on its mesh and at the main method's edges and valleys. Spin–orbit coupling is left out unless it's named, and starts with spin were tried in r²SCAN+rVV10. Each layer's type of structure is assumed, and it may never have been made in that form. The whole upper layer is shifted along the cell's long diagonal, and at each shift only its mean place in the plane is held. Each stacking keeps its symmetry, which in the hollows is threefold. Barriers and stresses are read from a Fourier series through those energies and slopes. Real bilayers switch by moving their walls, so the barrier gives no coercive field. The FFT grids are set by hand, so that compared runs share them, and VASP warns wherever one is under its accurate size.", "definitions": "In the eclipsed stacking the facing anions lie over each other, and the hollow ones are a third and two thirds of the cell's long diagonal from it. A stacking's letters are its planes' sites from the bottom, with capitals for the anions and a space between layers. Two layers are parallel if the sites run the same way from the first plane of each to its second. The binding energy is against the layers alone on the same lattice, per area of one interface, and a spacing is between the facing planes of atoms. The potential's step is the electrostatic potential in the vacuum above less that below, and so is positive where the dipole points up. An electron's vacuum level is that much higher below than above. The polarisation is the dipole per area, which is ε₀ times the step. The moved electrons are those that cross the middle of a gap as the layers are put together.", "known_errors": ["Against measurements, r²SCAN+rVV10's mean absolute error, as a share of their mean, is 16% for the steps of BN's and four dichalcogenides' parallel stacks of 2 to 6 layers (chiefly Wang et al., arXiv:2108.07659, and Cao et al., arXiv:2407.20303; 14 values, mostly too low; 18% in changes between like cases, with 13 of 16 the right way; mark met); 2.8% for a BN bilayer's steps up to 1.7 GPa (arXiv:2609.30491; 5 values, mostly too high; 13% in changes between like cases, with 10 of 10 the right way; mark met); 6% for the splittings at K between the layers of WSe₂ (2 values; 36% in changes between like cases, with 1 of 1 the right way; mark met); 7% for bilayers' shear modes (10 values, mostly too low; 29% in changes between like cases, with 4 of 4 the right way; mark met); 6% for their breathing modes (7 values, mostly too low; 48% in changes between like cases, with 5 of 5 the right way; mark met); 51% for a shear wall's width in WS₂ (Weston et al., arXiv:1911.12664, who don't define it; 1 value, too high; mark missed); 0.3% for hexagonal layers' lattice constants, against their bulk crystals' (11 values, mostly too high; 2.2% in changes between like cases, with 53 of 53 the right way; mark met); 1.6% for the distances between layers' middles, against their bulk crystals' (13 values, mostly too high; 3.4% in changes between like cases, with 67 of 67 the right way; mark met). The marks are our own, and were set beforehand.", "Barriers and binding energies weren't checked against measurements. In an early sample of these bilayers, the bridge's energy differs from the RPA's by 6% (40 cases, and 30% at worst) in r²SCAN+rVV10, and by 77% (40 cases, mostly above, and 124% at worst) in HSE06-D3(BJ). Neither the RPA nor HSE06-D3(BJ) has its own spacings, on which that energy depends steeply.", "The LDA has no long-range dispersion. Its binding energies in an early sample of bilayers differ from r²SCAN+rVV10's by 34% (144 cases, mostly below, and 50% at worst).", "In an early sample, Quantum ESPRESSO differs from VASP by 7% (47 cases, mostly below, and at worst −9.9 against +1.9 mV) in the step, and 11% (56 cases, mostly below, and 18% at worst) in the bridge's energy. Each such percentage is the sum of the differences' sizes over the sum of the values'. A later case can differ by more than the sample's worst.", "A Janus layer's own step differs between the codes through Quantum ESPRESSO's potentials, which were made for PBE. In one MoSSe layer its step is 11% under VASP's with PseudoDojo's and 5% over with SG15's, while harder potentials move VASP's by under 2%.", "Band edges and gaps weren't checked against measurements. These methods' gaps, HSE06's included, are usually under a free layer's quasiparticle gap."], "layers_from_the_bottom": [{"layer": "SnSe₂", "structure": "octahedral (T)", "r²SCAN+rVV10": {"own_lattice_constant_A": 3.816, "strain_percent": -1.08, "size_of_its_own_step_V": 0.0}}, {"layer": "SnSSe (S–Sn–Se from the bottom)", "structure": "octahedral (T)", "r²SCAN+rVV10": {"own_lattice_constant_A": 3.736, "strain_percent": 1.02, "size_of_its_own_step_V": 0.3}}], "symmetry": "The two hollow stackings aren't related by symmetry, so they can differ in energy, and their dipoles needn't be opposite.", "lattice_constant_A": {"r²SCAN+rVV10": 3.774, "rev-vdW-DF2": 3.797, "optB86b-vdW": 3.789, "LDA": 3.732}, "binding_energy_in_the_lower_hollow_meV_per_A2": {"r²SCAN+rVV10": 16.05, "LDA": 13.1}, "stackings": {"first hollow": {"sites": "AbC AbC", "spacing_A": {"r²SCAN+rVV10": 3.045, "rev-vdW-DF2": 2.844, "optB86b-vdW": 2.865, "LDA": 2.666}, "potential's_step_mV": {"r²SCAN+rVV10": 210.9, "rev-vdW-DF2": 163.8, "optB86b-vdW": 172.2, "LDA": 124.0, "HSE06-D3(BJ)": 251.8}, "upward_force_left_on_the_upper_layer_eV_per_A_per_cell": {"HSE06-D3(BJ)": -0.099}, "electrons_moved_up_1e12_per_cm2": {"r²SCAN+rVV10": [3.0]}, "shear_mode_of_rigid_layers_per_cm": {"r²SCAN+rVV10": 17.5, "rev-vdW-DF2": 20.4, "optB86b-vdW": 20.0, "LDA": 23.4}, "breathing_mode_of_rigid_layers_per_cm": {"r²SCAN+rVV10": 26.9, "rev-vdW-DF2": 27.7, "optB86b-vdW": 27.5, "LDA": 29.9}, "gap_eV": {"r²SCAN+rVV10": 0.881, "rev-vdW-DF2": 0.499, "rev-vdW-DF2 with spin–orbit coupling": 0.433, "optB86b-vdW": 0.504, "LDA": 0.517, "HSE06": 1.243}, "valence_and_conduction_edges_against_the_vacuum_above_eV": {"r²SCAN+rVV10": [-6.024, -5.143], "rev-vdW-DF2": [-5.901, -5.402], "rev-vdW-DF2 with spin–orbit coupling": [-5.822, -5.388], "optB86b-vdW": [-5.842, -5.337], "LDA": [-5.895, -5.377], "HSE06": [-6.185, -4.942]}, "their_places": {"r²SCAN+rVV10": ["0.24 of the way from Γ to M, with 100% and 0% on the layers from the bottom", "M, with 20% and 80% on the layers from the bottom"], "rev-vdW-DF2 with spin–orbit coupling": ["Γ, with 99% and 1% on the layers from the bottom", "M, with 32% and 68% on the layers from the bottom"], "HSE06": ["0.24 of the way from Γ to M, with 100% and 0% on the layers from the bottom", "M, with 19% and 81% on the layers from the bottom"]}}, "second hollow": {"sites": "AbC BcA", "energy_over_the_first_hollow_meV_per_cell": {"r²SCAN+rVV10": 16.48, "optB86b-vdW": 31.15, "LDA": 44.88, "HSE06-D3(BJ)": 27.15}, "spacing_A": {"r²SCAN+rVV10": 3.166, "rev-vdW-DF2": 3.063, "optB86b-vdW": 3.073, "LDA": 2.928}, "potential's_step_mV": {"r²SCAN+rVV10": 268.9, "rev-vdW-DF2": 269.8, "optB86b-vdW": 275.0, "LDA": 238.1, "HSE06-D3(BJ)": 293.5}, "upward_force_left_on_the_upper_layer_eV_per_A_per_cell": {"HSE06-D3(BJ)": -0.089}, "electrons_moved_up_1e12_per_cm2": {"r²SCAN+rVV10": [1.0]}, "shear_mode_of_rigid_layers_per_cm": {"r²SCAN+rVV10": 13.6, "rev-vdW-DF2": 13.1, "optB86b-vdW": 13.1, "LDA": 13.6}, "breathing_mode_of_rigid_layers_per_cm": {"r²SCAN+rVV10": 26.8, "rev-vdW-DF2": 27.0, "optB86b-vdW": 27.0, "LDA": 27.9}, "gap_eV": {"r²SCAN+rVV10": 0.71, "LDA": 0.236, "HSE06": 1.09}, "valence_and_conduction_edges_against_the_vacuum_above_eV": {"r²SCAN+rVV10": [-5.967, -5.257], "LDA": [-5.778, -5.542], "HSE06": [-6.143, -5.053]}, "their_places": {"r²SCAN+rVV10": ["0.24 of the way from Γ to M, with 100% and 0% on the layers from the bottom", "M, with 24% and 76% on the layers from the bottom"], "rev-vdW-DF2 with spin–orbit coupling": ["Γ, with 100% and 0% on the layers from the bottom", "M, with 24% and 76% on the layers from the bottom"], "HSE06": ["0.24 of the way from Γ to M, with 100% and 0% on the layers from the bottom", "M, with 25% and 75% on the layers from the bottom"]}}, "bridge": {"sites": "midway between the hollows", "energy_over_the_first_hollow_meV_per_cell": {"r²SCAN+rVV10": 24.86, "LDA": 43.62, "HSE06-D3(BJ)": 39.9}, "spacing_A": {"r²SCAN+rVV10": 3.233, "LDA": 2.94}, "potential's_step_mV": {"r²SCAN+rVV10": 254.9, "LDA": 194.0, "HSE06-D3(BJ)": 287.7}, "upward_force_left_on_the_upper_layer_eV_per_A_per_cell": {"HSE06-D3(BJ)": -0.089}}, "eclipsed": {"sites": "AbC CaB", "energy_over_the_first_hollow_meV_per_cell": {"r²SCAN+rVV10": 84.22, "optB86b-vdW": 99.81, "LDA": 102.2, "HSE06-D3(BJ)": 134.67}, "spacing_A": {"r²SCAN+rVV10": 3.816, "rev-vdW-DF2": 3.702, "optB86b-vdW": 3.701, "LDA": 3.633}, "potential's_step_mV": {"r²SCAN+rVV10": 312.2, "rev-vdW-DF2": 322.3, "optB86b-vdW": 327.6, "LDA": 296.0, "HSE06-D3(BJ)": 336.4}, "upward_force_left_on_the_upper_layer_eV_per_A_per_cell": {"HSE06-D3(BJ)": -0.07}}}, "sliding_between_the_hollows": {"change_in_the_step_from_the_first_to_the_second_mV": {"r²SCAN+rVV10": 58.0, "rev-vdW-DF2": 106.0, "optB86b-vdW": 102.8, "LDA": 114.0, "HSE06-D3(BJ)": 41.7}, "half_the_change_in_polarisation_pC_per_m": {"r²SCAN+rVV10": 0.257, "rev-vdW-DF2": 0.469, "optB86b-vdW": 0.455, "LDA": 0.505, "HSE06-D3(BJ)": 0.185}, "methods_agree_on_that_change's_sign": "yes", "methods_agree_on_the_lower_hollow": "yes", "barrier_from_the_lower_hollow_meV_per_cell": {"r²SCAN+rVV10": 25.89, "LDA": 49.78}, "barrier_from_the_lower_hollow_meV_per_A2": {"r²SCAN+rVV10": 2.099, "LDA": 4.126}, "barrier_from_the_higher_hollow_meV_per_cell": {"r²SCAN+rVV10": 9.41, "LDA": 4.9}, "largest_shear_stress_out_of_the_lower_hollow_MPa": {"r²SCAN+rVV10": 420.0, "optB86b-vdW": 559.0, "LDA": 737.0}}, "r²SCAN+rVV10_along_the_long_diagonal": {"shift_from_the_eclipsed_stacking_A": [0.0, 1.09, 2.179, 2.724, 3.269, 3.814, 4.358, 5.448], "energy_meV_per_cell": [84.22, 55.81, 0.0, 12.27, 24.86, 23.21, 16.48, 58.72], "spacing_A": [3.816, 3.505, 3.045, 3.131, 3.233, 3.221, 3.166, 3.542], "potential's_step_mV": [312.2, 282.2, 210.9, 228.4, 254.9, 268.2, 268.9, 294.5]}, "r²SCAN+rVV10_structure_in_the_first_hollow": {"cell_A": [[3.2687, -1.8872, 0.0], [3.2687, 1.8872, 0.0], [0.0, 0.0, 24.0]], "fractional_positions": {"Se": "0.0000 0.0000 0.3072; 0.6667 0.6667 0.4400; 0.6667 0.6667 0.6928", "Sn": "0.3333 0.3333 0.3736; 0.3333 0.3333 0.6267", "S": "0.0000 0.0000 0.5669"}}, "run_times": ["r²SCAN+rVV10 relaxation in VASP, 15 runs (3 to 6 atoms): 46 to 362 s each on 8 vCPUs (AMD EPYC, Intel Xeon).", "r²SCAN+rVV10 relaxation in VASP, 6 runs (6 atoms): 282 to 445 s each on 16 vCPUs (AMD EPYC, Intel Xeon).", "r²SCAN+rVV10 single point and bands in VASP, 2 runs (6 atoms): 118 to 191 s each on 16 vCPUs (AMD EPYC).", "r²SCAN+rVV10 single points in VASP, 2 runs (6 atoms): 446 to 477 s each on 8 vCPUs (AMD EPYC).", "rev-vdW-DF2 relaxation in VASP, 18 runs (3 to 6 atoms): 28 to 280 s each on 8 vCPUs (AMD EPYC, Intel Xeon).", "rev-vdW-DF2 single point and bands in VASP, 2 runs (6 atoms): 104 to 142 s each on 8 vCPUs (AMD EPYC).", "rev-vdW-DF2 single point and bands with spin–orbit coupling in VASP, 2 runs (6 atoms): 257 to 320 s each on 16 vCPUs (AMD EPYC).", "rev-vdW-DF2 single points in VASP, 2 runs (6 atoms): 218 to 266 s each on 8 vCPUs (AMD EPYC).", "optB86b-vdW relaxation in VASP, 18 runs (3 to 6 atoms): 33 to 409 s each on 8 vCPUs (AMD EPYC, Intel Xeon).", "optB86b-vdW single point and bands in VASP, 2 runs (6 atoms): 179 s each on 8 vCPUs (AMD EPYC).", "optB86b-vdW single points in VASP, 2 runs (6 atoms): 246 to 348 s each on 8 vCPUs (AMD EPYC).", "LDA relaxation in VASP, 18 runs (3 to 6 atoms): 24 to 461 s each on 8 vCPUs (AMD EPYC, Intel Xeon).", "LDA single point and bands in VASP, 2 runs (6 atoms): 72 to 190 s each on 8 vCPUs (AMD EPYC).", "LDA single points in VASP, 2 runs (6 atoms): 151 to 280 s each on 8 vCPUs (AMD EPYC, Intel Xeon).", "HSE06-D3(BJ) single point in VASP, 4 runs (6 atoms): 601 to 1,802 s each on 32 vCPUs (AMD EPYC, Intel Xeon).", "r²SCAN+rVV10 single points with spin in VASP, 2 runs (6 atoms): 404 to 491 s each on 8 vCPUs (AMD EPYC, Intel Xeon).", "r²SCAN+rVV10 single points of the layers, together and alone, in VASP, 2 runs (6 atoms): 181 to 197 s each on 8 vCPUs (AMD EPYC, Intel Xeon)."]}